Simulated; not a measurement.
{"formula": "SrZrTe4", "space_group": "Cmcm", "property": "relaxed structure and formation energy", "method": {"name": "r²SCAN+rVV10", "program": "dft", "known_error": "On layered crystals in our tests, it missed measured formation enthalpies by 0.08 eV per atom and volumes by 1.9% on average. Its competing phases and elements may have used any of our builds. Put on one zero, their energies agreed within 0.13 meV per atom in nine of ten, but about one magnetic run in fifty ended in another state."}, "notes": ["A learned potential took the relaxation's first steps, and DFT finished it. No distortion of lower symmetry was looked for, except any that an order of spins or orbitals brings, so the crystal may be unstable against one.", "The values with spin–orbit coupling rest on a further run, with no atom moved. All the others leave it out.", "The hull is built from a list of measured and predicted phases of these elements, in the same method. Most of those were relaxed by a learned potential and then loosely by DFT, which in a few left the potential's cell as it was.", "In our tests the cohesive energies of 22 transition metals missed by 0.4 eV per atom on average, and a compound carries its elements' errors in proportion.", "The states at the Fermi level are averaged over about 0.1 eV.", "A label such as Te1 counts that element's sites, in the structure's order.", "The formation energy is relative to fcc Sr (ferromagnetic in r²SCAN+rVV10, unlike the real metal; the moments lower that metal by about 8 meV per Sr atom), ω-Zr (lower in r²SCAN+rVV10 than its usual form) and trigonal Te.", "Our list of phases has no other structure of this formula, so none was compared."], "structure": {"cell": {"a": 5.679, "b": 23.68, "c": 5.883}, "sites": [["Sr", "4c", 0, 0.1311, 0.25], ["Zr", "4c", 0, 0.4182, 0.25], ["Te", "4c", 0, 0.5456, 0.25], ["Te", "4c", 0, 0.9332, 0.25], ["Te", "8f", 0, 0.3102, 0.0078]], "relaxed_in": "r²SCAN+rVV10", "before_relaxation": {"source": "a calculated one from the Open Quantum Materials Database", "space_group": "Cmcm", "cell": {"a": 5.7, "b": 24.298, "c": 5.925}, "sites": [["Sr", "4c", 0, 0.1277, 0.25], ["Zr", "4c", 0, 0.419, 0.25], ["Te", "4c", 0, 0.5447, 0.25], ["Te", "4c", 0, 0.9353, 0.25], ["Te", "8f", 0, 0.3139, 0.0071]]}}, "values": {"formation_energy_eV_per_atom": -1.118, "energy_above_hull_meV_per_atom": 116, "cohesive_energy_eV_per_atom": 4.11, "band_gap_eV": 0.0, "states_at_fermi_level_per_eV_per_atom": 0.4, "unenhanced_sommerfeld_coefficient_mJ_per_K2_per_mol_of_atoms": 0.95, "density_g_per_cm3": 5.79, "volume_Å3_per_atom": 32.96, "magnetic_order": "none", "formation_energy_with_spin_orbit_eV_per_atom": -1.114, "band_gap_with_spin_orbit_eV": 0.0, "states_at_fermi_level_with_spin_orbit_per_eV_per_atom": 0.38, "dimensions_of_bonding": 2, "is_polar": false, "nearest_neighbours_Å": {"Te–Te": 2.85, "Zr–Te": 2.86, "Sr–Te": 3.31}, "neighbours": {"Sr": "8 Te (2 at 3.31, 2 at 3.49 and 4 at 3.51 Å)", "Zr": "7 Te at 2.86 to 3.06 Å [ZrTe₇ pentagonal bipyramid]", "Te1": "3 Zr (1 at 3.02 and 2 at 3.06 Å) and 2 Sr at 3.49 Å", "Te2": "2 Zr at 2.86 Å (166° apart) and 2 Sr at 3.31 Å", "Te3": "2 Te at 2.85 and 3.03 Å, 1 Zr at 2.93 Å and 2 Sr at 3.51 Å"}, "lowest_mixture_of_other_formulas": [{"formula": "ZrTe3", "space_group": "P2_1/m", "share_of_atoms": 0.667, "formation_energy_eV_per_atom": -0.831, "structure_is_from": "the Materials Project"}, {"formula": "SrTe", "space_group": "Fm-3m", "share_of_atoms": 0.333, "formation_energy_eV_per_atom": -2.04, "structure_is_from": "the Materials Project"}], "energy_above_that_mixture_meV_per_atom": 116}, "notes_on_the_results": {"notes": ["Through its 8 Te, Sr shares faces with 2 Sr and 4 Zr, and corners with 2 Sr and 2 Zr. Through its 7 Te, Zr shares faces with 4 Sr, edges with 2 Zr, and corners with 2 Sr and 4 Zr.", "The strongest bonds, judged by their lengths, form layers, and the shortest contact between those is Te–Te at 4.03 Å.", "No lower state came from starting with parallel spins. The first, coarse run had moments, which died in the relaxation."]}, "run_times": {"relaxation_and_ground_state": ["The learned potential PET-MAD, first guess at the structure, which DFT may not use (12 atoms): 15 s on 4 vCPUs (AMD EPYC).", "r²SCAN+rVV10 single point, 2 runs (12 atoms): 22 s (72 k-points, light settings) and 36 s (20 k-points, spin-polarised) on 4 vCPUs (Intel Xeon).", "r²SCAN+rVV10 single point, 2 runs (12 atoms, 72 k-points, spin-polarised, light settings): 6 to 8 s each on 16 vCPUs (AMD EPYC).", "r²SCAN+rVV10 relaxation, 3 runs (12 atoms): from 20 s (280 k-points, 4 steps) to 33 s (100 k-points, spin-polarised, 8 steps) on 16 vCPUs (AMD EPYC), summing to 79 s.", "r²SCAN+rVV10 single point with band energies (12 atoms, 189 k-points, bands at 134 k-points): 22 s on 16 vCPUs (AMD EPYC).", "r²SCAN+rVV10 single point with density of states (12 atoms, 60 k-points, 480-point k-mesh for the density of states): 14 s on 16 vCPUs (AMD EPYC).", "r²SCAN+rVV10+SOC single point with density of states (12 atoms, 60 k-points, 480-point k-mesh for the density of states): 3.5 min on 16 vCPUs (AMD EPYC).", "Together these used 96 vCPU-minutes."]}}